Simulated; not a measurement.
{"formula": "Cs2In2(Te4O10)(TeO3)2", "space_group": "P-1", "property": "relaxed structure and ground state", "method": {"name": "PBE", "program": "VASP 6.6.1", "in_general": "The crystal is relaxed with density functional theory in VASP, a plane-wave PAW code, using PBE, a GGA functional, with spin. DFT starts from a learned potential's guess (PET-MAD or PET-OMat) where that lies near the starting structure, and from the starting structure too where the guess goes far. A few collinear magnetic orders are tried wherever a moment survives, and the relaxation keeps the starting symmetry unless such an order lowers it. All this is at 0 K, for perfectly ordered crystals, without zero-point energy, spin–orbit coupling, a Hubbard U or long-range dispersion forces. VASP gives the energies, forces and stresses, and our own optimiser moves the atoms and the cell, with the stress corrected for the finite cutoff."}, "notes": ["Its formula, as written here, counts as 2 formula units."], "structure": {"cell": {"a": 5.888, "b": 8.045, "c": 11.433, "alpha": 78.85, "beta": 89.67, "gamma": 71.5}, "sites": [["Cs", "2i", 0.1706, 0.6131, 0.3356], ["In", "1a", 0, 0, 0], ["In", "1f", 0.5, 0, 0.5], ["Te", "2i", 0.0638, 0.8344, 0.6484], ["Te", "2i", 0.2133, 0.5239, 0.9185], ["Te", "2i", 0.4859, 0.0286, 0.162], ["O", "2i", 0.1161, 0.4629, 0.1027], ["O", "2i", 0.1811, 0.2227, 0.4249], ["O", "2i", 0.181, 0.7627, 0.9239], ["O", "2i", 0.2259, 0.5898, 0.7312], ["O", "2i", 0.251, 0.1231, 0.9064], ["O", "2i", 0.2651, 0.9021, 0.1538], ["O", "2i", 0.2665, 0.8297, 0.519], ["O", "2i", 0.3966, 0.0636, 0.6762]], "relaxed_in": "PBE", "starting_structure": "a measured one from the Crystallography Open Database", "before_relaxation": {"space_group": "P-1", "cell": {"a": 5.808, "b": 7.746, "c": 11.288, "alpha": 79.55, "beta": 89.42, "gamma": 69.38}, "sites": [["Cs", "2i", 0.1813, 0.61, 0.3391], ["In", "1a", 0, 0, 0], ["In", "1f", 0.5, 0, 0.5], ["Te", "2i", 0.0766, 0.8259, 0.6523], ["Te", "2i", 0.2215, 0.5085, 0.9205], ["Te", "2i", 0.4861, 0.0241, 0.1659], ["O", "2i", 0.1107, 0.465, 0.1026], ["O", "2i", 0.1648, 0.2218, 0.4293], ["O", "2i", 0.184, 0.7561, 0.9228], ["O", "2i", 0.2338, 0.5731, 0.7342], ["O", "2i", 0.2395, 0.1287, 0.9023], ["O", "2i", 0.2743, 0.8955, 0.1481], ["O", "2i", 0.2936, 0.8137, 0.5306], ["O", "2i", 0.4068, 0.0767, 0.6727]]}}, "values": {"volume_Å3_per_atom": 19.35, "density_g_per_cm3": 5.01, "formation_energy_eV_per_atom": -1.269, "band_gap_eV": 3.03, "least_direct_gap_eV": 3.07, "magnetic_order": "none"}, "measured": ["Measured at 298 K: a = 5.808 Å, b = 7.746 Å, c = 11.288 Å, α = 79.55°, β = 89.42° and γ = 69.38° (Bae et al., Inorganic Chemistry, 2014; COD 4341257). The relaxed volume is 7.8% larger. In the measured cell, the relaxed fractional coordinates put every atom within 0.20 Å of its measured place."], "notes_on_the_results": {"notes": ["Relaxed Cs₂In₂(Te₄O₁₀)(TeO₃)₂ (its formula unit is taken as CsInTe₃O₈): space group P-1, 26 atoms in the primitive cell, 19.35 Å³ per atom, 5.01 g/cm³", "Neighbours: Cs has 9 O at 3.00 to 3.62 Å [2 more O at 4.09 to 4.16 Å]. In1 and In2 have 6 O at 2.18 to 2.21 Å [InO₆ octahedron, angles 87 to 93°]. Te1 and Te3 have 3 O at 1.89 to 1.94 Å [TeO₃ trigonal pyramid]. Te2 has 4 O at 1.88 to 2.18 Å. O1 has 2 Te at 1.92 and 2.18 Å (102° apart) and 1 Cs at 3.19 Å. O2 has 1 Te at 1.89 Å, 1 In at 2.18 Å (Te–O–In 117°) and 2 Cs at 3.09 and 3.62 Å. O3 has 1 Te at 1.88 Å and 1 In at 2.21 Å (Te–O–In 147°). O4 has 2 Te at 1.94 and 2.11 Å (119° apart) and 2 Cs at 3.41 and 3.56 Å. O5 and O8 have 1 Te at 1.90 to 1.91 Å, 1 In at 2.19 to 2.21 Å (Te–O–In 117 to 137°) and 1 Cs at 3.51 to 3.58 Å. O6 and O7 have 1 Te at 1.89 to 1.90 Å, 1 In at 2.21 Å (Te–O–In 117 to 119°) and 1 Cs at 3.00 to 3.13 Å.", "Formation energy: −1.269 eV per atom, from bcc Cs (space group Im-3m), tetragonal In (space group I4/mmm), trigonal Te (space group P3_121) and O₂ molecules.", "Magnetism: no moments survive from a start with parallel spins.", "Band gap (PBE): 3.03 eV, indirect, from a point near k = (0.26, 0.53, 0.44) to a point near k = (0.53, 0.26, 0.28). At their nearest, the two edges' k-points lie 0.28 Å⁻¹ apart. The least direct gap is 3.07 eV, at a point near k = (0.55, 0.37, 0.39). Here k is in the reciprocal axes of the conventional cell."]}, "run_times": {"this_calculation": ["The learned potential PET-MAD, first guess at the structure, which DFT may not use (26 atoms): 19 s on 4 vCPUs (Intel Xeon).", "VASP, PBE single point, 2 runs (26 atoms): 1.9 min (12 k-points, spin-polarised, light settings) and 2.9 min (48 k-points) on 32 vCPUs.", "The learned potential PET-OMat, finite-difference Hessian to precondition DFT's relaxation (26 atoms): 15 s on 4 vCPUs (Intel Xeon).", "VASP, PBE relaxation (26 atoms, 12 k-points, 7 steps): 6.6 min on 32 vCPUs (Intel Xeon).", "VASP, PBE single point with band energies (26 atoms, 24 k-points, bands at 195 k-points): 13 min on 32 vCPUs (Intel Xeon).", "Together these used 13 vCPU-hours."]}}